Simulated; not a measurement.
{"formula": "Cs3Sr2CeSe6", "space_group": "C2/m", "property": "band gap", "method": {"name": "HSE06, without phonons or spin–orbit coupling", "program": "dft", "known_error": "In our tests HSE06 and r²SCAN disagreed on which magnets are half-metals, as on Co₂MnSi and Co₂FeSi, and we have no test of one spin's gap against measurement."}, "notes": ["HSE06 exaggerates a metal's splitting of the spins, and can make a half-metal of one that really has no such gap, or no moments.", "The calculation keeps the crystal's symmetry, so it could miss a gap that needs orbitals or charges to order, or atoms to pair.", "The remaining notes are on the crystal's structure and ground state.", "r²SCAN leaves the 4f electron of trivalent Ce at the Fermi level, which can make an insulator a metal. A partly filled 4f shell has several states in r²SCAN, and a calculation can end in one that is up to 0.1 eV per atom above the lowest."], "caution": "The crystal's structure or ground state is in some doubt; see the notes after the results.", "structure": {"cell": {"a": 7.742, "b": 13.387, "c": 8.635, "beta": 107.3}, "sites": [["Cs", "2a", 0, 0, 0], ["Cs", "4g", 0, 0.3257, 0], ["Sr", "4h", 0, 0.1655, 0.5], ["Ce", "2d", 0, 0.5, 0.5], ["Se", "4i", 0.2562, 0, 0.6957], ["Se", "8j", 0.2188, 0.3446, 0.6913]], "relaxed_in": "r²SCAN+rVV10", "starting_structure": "a calculated one from the Alexandria database"}, "values": {"band_gap_eV": 0.0, "gap_of_one_spin_eV": 2.34, "sizes_of_the_largest_moments_within_atomic_spheres_μB": {"Se": 0.13}}, "ground_state": {"method": "r²SCAN+rVV10", "program": "dft", "energy_above_hull_meV_per_atom": 96, "band_gap_eV": 0.0, "magnetic_order": "ferromagnetic", "kind_of_order_is_decided_in_this_method": false}, "notes_on_the_results": {"notes": ["It is a half-metal in HSE06: the majority spin has a gap of 2.34 eV, with the Fermi level about 0.1 eV above the gap's lower edge.", "In r²SCAN+rVV10 it isn't a half-metal.", "The remaining notes are on the crystal's structure and ground state.", "The magnetic order is undecided, since the lowest states are too close to rank with confidence. DFT often gives a metal weak moments that the real one lacks, so this one's may not be real.", "The ground state's Fermi level lies about 0.1 eV below a gap of about 1.2 eV, with 1 hole between them for every 12 atoms."]}, "run_times": {"this_property": ["HSE06 single point with band energies, 2 runs (12 atoms, 36 k-points, bands at 11 k-points, spin-polarised): 10 min each on 32 vCPUs (Intel Xeon).", "PBEsol+U single point, 3 runs (12 atoms, 8 k-points, spin-polarised): 28 s to 2.3 min each on 4 vCPUs (Intel Xeon), summing to 3.3 min.", "PBEsol+U search for the lowest filling of the orbitals (12 atoms, 8 k-points, spin-polarised, light settings): 2.2 min on 4 vCPUs (Intel Xeon).", "Together these used 11 vCPU-hours."]}}